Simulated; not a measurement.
{"formula": "Cs2LiAlH6", "space_group": "P-3m1", "property": "spin–orbit splittings at the band edges", "method": {"name": "r²SCAN with spin–orbit coupling", "program": "dft", "known_error": "In our tests on 11 semiconductors with no atom heavier than tellurium, r²SCAN's split-off energies were typically 5% under the measured ones (in Carrier and Wei, arXiv:cond-mat/0403409), while its gaps are usually too narrow, and its spin splittings have had only one test against measurement (Sakano et al., arXiv:1205.3005)."}, "notes": ["The bands, and so the gap, were made self-consistent with spin–orbit coupling, with no atom moved.", "The crystal has an inversion, which with time reversal keeps every level twofold, so no band's spins are split.", "Coordinates of k are in the reciprocal axes of the conventional cell.", "The remaining notes are on the crystal's structure and ground state.", "The gap in r²SCAN is typically 20 to 30% too narrow, by our tests."], "values": {"r²SCAN_gap_without_the_coupling_eV": 3.29, "r²SCAN_gap_with_the_coupling_eV": 3.29, "valence_top_at": "near k = (0.42, 0, 0)", "conduction_bottom_at": "Γ", "valence_spin_splitting_meV": 0, "valence_spin_splitting_coefficient_α_eV_Å": 0, "conduction_spin_splitting_meV": 0, "conduction_spin_splitting_coefficient_α_eV_Å": 0}, "structure": {"cell": {"a": 6.175, "c": 4.92}, "sites": [["Cs", "2d", "1/3", "2/3", 0.2458], ["Li", "1a", 0, 0, 0], ["Al", "1b", 0, 0, 0.5], ["H", "6i", 0.1311, 0.8689, 0.7175]], "relaxed_in": "r²SCAN", "starting_structure": "a calculated one, made by putting other elements into a structure from the Materials Project or the Crystallography Open Database and relaxing it with the learned potential PET-OMat"}, "ground_state": {"method": "r²SCAN", "program": "dft", "energy_above_hull_meV_per_atom": 0, "magnetic_order": "none"}, "notes_on_the_results": {"notes": ["Without the coupling, neither edge is a threefold level that lies clear of the other bands, so no split-off energy is given."]}, "run_times": {"this_property": ["r²SCAN+SOC single point with band energies (10 atoms, 80 k-points, with a search for the band edges over many further k-points): 5 s on 16 vCPUs (AMD EPYC)."]}}